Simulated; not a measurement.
{"material": "amorphous Zr₅₆Zn₃₅Al₉ oxide", "family": "optical oxide films and glasses", "design": {"base": "Zr", "second": "Zn", "second_percent": 35, "third": "Al", "third_percent": 9, "fourth": null, "fourth_percent": 0}, "nominal_atomic_percent": {"Al": 3.45, "O": 61.61, "Zn": 13.44, "Zr": 21.5}, "method": "The learned potential PET-MAD-S 1.6 cooled 6 melts of about 100 atoms (starting temperature 3400 to 3800 K) at 75 to 83 K/ps, with its pressure corrected to DFT's, to 45% of their starting temperature, and then to 300 K in a few ps. r²SCAN+rVV10 then relaxed each glass's atoms and volume at 0 K. Springs kept the hot anions from pairing. So fast a quench leaves more disorder than a real glass has, and the composition may really crystallise or unmix. VASP then calculated the cells in r²SCAN+rVV10 at one k-point, without spin. A cell counts as relaxed if no force is over 0.15 eV/Å. A learned potential proposes how the ions follow a strain or a field, and directions in which it slides are pinned. That can leave one cell's modulus a fifth too high. The moduli are Voigt's averages, an upper bound. Neighbours are counted within 1.32 times the cation's usual distance to its three nearest anions, and their means are over the cations. The mean bond length averages each kind of bond's median. The formation energy is from the elements' crystals and molecules, whose runs had their own cutoff and k-meshes, with no correction. The electrons' responses are plain r²SCAN's. The spectrum is of independent electrons on a finer mesh, with the empty bands raised by HSE06's shift. Tauc's line is fitted where α is 30,000 to 200,000 per cm, and no gap is given where it ends well below the cells' lowest transitions. The index is at 633 nm, from ε∞ in a finite field, with that spectrum's dispersion.", "check_against_measurements": {"summary": "Against measurements on dense films and bulk glasses of oxides and oxynitrides, this method's mean error, and its root-mean-square error in a change, were: density 1% low and 5% (45 cases); Young's modulus 18% low and 21% (29 cases); index 1% high and 3% (34 cases); dielectric constant κ 3% low and 37% (76 cases); Tauc gap 13% low and 23% (31 cases, and 1 with no value). Over amorphous materials of all sorts, they were 1% high and 2% for 50 bond lengths, and 1% high and 13% for 53 coordination numbers. No formation energy or thermal conductivity was compared.", "properties": {"density": {"bar": "met", "least_change_taken_as_resolved": "12%"}, "Young's modulus": {"bar": "missed, with an error in a change of 21% (23% among films), against a bar of 11% and 64% for predicting no change", "least_change_taken_as_resolved": "26%"}, "refractive index": {"bar": "missed, with an error in a change of 4.1% among films, against a bar of 3.5% and 19% for predicting no change", "least_change_taken_as_resolved": "7%"}, "dielectric constant κ": {"bar": "missed, with an error in a change of 37% (45% among films), against a bar of 15% and 90% for predicting no change", "least_change_taken_as_resolved": "57%"}, "Tauc gap": {"bar": "missed, with an error in a change of 23%, against a bar of 9% and 39% for predicting no change", "least_change_taken_as_resolved": "26%"}, "mean bond length": {"bar": "missed, with an error in a change of 2.7% among films, against a bar of 2% and 22% for predicting no change", "least_change_taken_as_resolved": "4%"}, "mean coordination number": {"bar": "missed, with an error in a change of 13% (15% among films), against a bar of 10% and 69% for predicting no change", "least_change_taken_as_resolved": "17%"}}}, "known_limit": "In the comparison with measurements, five of nine films with much La or Zr had a calculated κ of 1.6 to 1.8 times the measured one, though two of LaLuO₃ had a third too little. So a rise in κ that comes from adding either may not be real.", "density_g_per_cm3": {"mean": 5.334, "standard_error": 0.07, "cells": 6}, "youngs_modulus_gpa": {"mean": 124.854, "standard_error": 9.112, "cells": 6}, "refractive_index": {"mean": 2.082, "standard_error": 0.014, "cells": 4}, "static_dielectric_constant": {"mean": 21.73, "standard_error": 1.471, "cells": 4}, "tauc_gap_ev": {"mean": 4.982, "standard_error": 0.046, "cells": 4}, "mean_coordination": {"mean": 5.522, "standard_error": 0.073, "cells": 6}, "mean_bond_length_angstrom": {"mean": 2.065, "standard_error": 0.007, "cells": 6}, "formation_energy_ev_per_atom": {"mean": -3.046, "standard_error": 0.008, "cells": 6}, "reuss_lower_bound_on_youngs_modulus_gpa": 102.076, "neighbours": {"Al": {"O": {"number": 4.55, "median_distance_angstrom": 1.795}}, "O": {"Al": {"number": 0.247, "median_distance_angstrom": 1.795}, "Zn": {"number": 0.981, "median_distance_angstrom": 2.005}, "Zr": {"number": 2.214, "median_distance_angstrom": 2.122}}, "Zn": {"O": {"number": 4.469, "median_distance_angstrom": 2.005}}, "Zr": {"O": {"number": 6.333, "median_distance_angstrom": 2.122}}}, "spectrum": {"note": "Near and below the gap it includes the defect states that so fast a quench leaves.", "photon_energy_ev": [4.0, 4.5, 5.0, 5.5, 6.0, 6.5, 7.0, 7.5, 8.0], "epsilon_2": [0.0, 0.0, 0.039, 0.398, 1.373, 2.941, 4.401, 5.022, 5.122]}, "notes_on_the_results": {"remarks": ["HSE06's highest filled and lowest empty levels at Γ, which may be a defect's, lie 4.87, 4.84, 4.80, 4.83 eV apart in the cells. It puts the six levels on each side of the gap 1.20 eV further apart, on average, than r²SCAN does.", "Tauc's line is fitted to the cells' mean r²SCAN spectrum of independent electrons, raised by that much, where α is 30,000 to 200,000 cm⁻¹. α first reaches 10,000 cm⁻¹ at 5.15 eV and 100,000 cm⁻¹ at 5.85 eV.", "The cells' own indices are 2.041, 2.095, 2.107, 2.084, and those cells' mean density is 5.275 g/cm³."]}, "run_times": ["melt and quench on the learned potential PET-MAD-S 1.6 (with VASP's single points, to correct its pressure), 6 runs (99 to 104 atoms): 7,031 to 8,673 s each on 4 vCPUs (AMD EPYC).", "r²SCAN+rVV10 relaxation in VASP, 6 runs (99 to 104 atoms): 533 to 2,973 s each on 16 vCPUs (AMD EPYC, Intel Xeon).", "r²SCAN response to a field in VASP, 4 runs (99 to 104 atoms): 1,298 to 2,449 s each on 16 vCPUs (AMD EPYC, Intel Xeon).", "r²SCAN+rVV10 force constants in VASP, 4 runs (99 to 104 atoms): 740 to 1,743 s each on 16 vCPUs (AMD EPYC).", "r²SCAN+rVV10 elastic constants in VASP, 6 runs (99 to 104 atoms): 1,644 to 9,402 s each on 16 vCPUs (AMD EPYC, Intel Xeon).", "HSE06 levels in VASP, 4 runs (99 to 104 atoms): 237 to 321 s each on 16 vCPUs (AMD EPYC).", "r²SCAN optical spectrum in VASP, 4 runs (99 to 104 atoms): 753 to 993 s each on 16 vCPUs (AMD EPYC, Intel Xeon)."]}